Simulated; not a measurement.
{"material": "amorphous Ga₀.₈Si₀.₂O₁.₁₆N₀.₂₉ on GaAs", "family": "amorphous insulators on silicon, germanium and other cubic channels", "design": {"channel": "GaAs", "host": "Ga", "guest": "Si", "share": 0.2, "nitrogen": 0.2}, "what": "one cell of amorphous Ga₀.₈Si₀.₂O₁.₁₆N₀.₂₉", "formula": "Ga41N15O59Si10", "method": "Quenched from the melt with the learned potential PET-MAD, which also gave the vibrations, and relaxed with its cell in r²SCAN (our DFT code). The gap with vibrations is from one snapshot, so its difference from the gap at rest is noisy. A gap is at Γ. It passes over one filled level for every 20 anions, and up to as many empty ones that are spread over fewer than ten atoms. The optical permittivity is from r²SCAN in VASP.", "check_against_measurements": {"summary": "This method failed its check, against internal photoemission from one group on 12 channels and photoemission from seven groups on silicon. Between channels, a change in the insulator's conduction edge over the channel's valence edge was 0.68 eV off (root mean square), where 0.5 was allowed and predicting no change gives 0.70. A change of insulator was 0.69 eV off for electrons, against 0.64, and 0.87 for holes, against 0.92. Without silica, both were about twice as far off as predicting no change. Against internal photoemission, the conduction edges of insulators other than silica lay 0.5 eV too low on silicon, on average, and 0.5 eV too high on germanium. Barriers for holes were 0.7 eV too high on average, and Al₂O₃'s and HfO₂'s on silicon 0.9 to 2.3 eV too high. Nine of the alloy channels weren't compared, SiGe among them. The channel's gap, which the barrier for electrons subtracts, is unchecked, as are the density, the permittivity and the bonds.", "properties": {}}, "caveats": ["By our own rule, a cell is partly crystallised if its cations' strongest Bragg peak is over half a perfect crystal's. Glassy ones have 0.15 to 0.4 of it, and some lie between.", "The hybrid's gaps of these glasses can miss those of real films by about 2 eV either way. Silica's is 9.9 eV against a measured 8.9 (Afanas'ev and Stesmans, 2000)."], "quench_ps": 14.1, "partly_crystallised": false, "density_g_cm3": 4.403, "optical_permittivity_zz": 3.427, "gap_ev": {"r2scan": 2.452, "hse06": 3.439, "dielectric_dependent_pbe0": 4.548, "dielectric_dependent_pbe0_with_vibrations": 4.277}, "cations": {"Ga": {"anions_around": 4.268, "median_bond_angstrom": 1.912}, "Si": {"anions_around": 4.0, "median_bond_angstrom": 1.641}}, "largest_force_left_ev_angstrom": 0.035, "structure_from_learned_potential": {"lattice_angstrom": [[11.805, 0.0, 0.0], [0.0, 11.805, 0.0], [0.0, 0.0, 11.805]], "sites_fractional": [["Ga", 0.4992, 0.3158, 0.4558], ["O", 0.6275, 0.5942, 0.5693], ["O", 0.7099, 0.1672, 0.8642], ["O", 0.2237, 0.9167, 0.2736], ["Ga", 0.1262, 0.5832, 0.6318], ["N", 0.3866, 0.6705, 0.4915], ["O", 0.7101, 0.6276, 0.9189], ["Ga", 0.3254, 0.3306, 0.6857], ["Si", 0.7497, 0.7545, 0.8755], ["Si", 0.603, 0.9611, 0.2525], ["Ga", 0.8375, 0.3952, 0.1152], ["O", 0.8044, 0.2861, 0.0049], ["O", 0.6012, 0.7068, 0.1194], ["Ga", 0.6867, 0.507, 0.3365], ["N", 0.8327, 0.4192, 0.7896], ["Ga", 0.2087, 0.3902, 0.97], ["O", 0.524, 0.8081, 0.6611], ["N", 0.0168, 0.7881, 0.12], ["O", 0.3919, 0.0658, 0.9836], ["O", 0.2871, 0.6391, 0.8698], ["N", 0.9922, 0.9137, 0.6909], ["Ga", 0.8841, 0.3663, 0.3792], ["O", 0.0036, 0.5592, 0.2223], ["Si", 0.095, 0.7071, 0.4212], ["O", 0.08, 0.3728, 0.872], ["Ga", 0.2106, 0.0572, 0.2205], ["O", 0.9987, 0.5261, 0.697], ["O", 0.8727, 0.0775, 0.4833], ["Ga", 0.9087, 0.8191, 0.2351], ["O", 0.1409, 0.7346, 0.6951], ["Ga", 0.2972, 0.9343, 0.9609], ["Ga", 0.8458, 0.8717, 0.6692], ["O", 0.4741, 0.1725, 0.4954], ["Ga", 0.101, 0.1065, 0.9811], ["Ga", 0.8482, 0.1888, 0.5952], ["O", 0.4346, 0.4016, 0.5721], ["Ga", 0.1727, 0.8062, 0.1847], ["Ga", 0.6609, 0.7358, 0.6107], ["O", 0.5883, 0.9607, 0.1174], ["O", 0.8169, 0.6915, 0.228], ["Ga", 0.252, 0.0593, 0.7245], ["Ga", 0.9709, 0.4909, 0.8645], ["Ga", 0.4099, 0.1874, 0.0774], ["O", 0.9189, 0.9169, 0.3507], ["O", 0.8613, 0.8025, 0.9318], ["Ga", 0.0192, 0.6176, 0.0624], ["O", 0.1065, 0.5868, 0.4824], ["Ga", 0.6123, 0.5492, 0.0597], ["O", 0.2861, 0.4986, 0.2853], ["Ga", 0.9957, 0.8692, 0.9801], ["O", 0.7707, 0.8301, 0.5373], ["O", 0.4959, 0.2406, 0.9154], ["N", 0.8926, 0.324, 0.5275], ["O", 0.5787, 0.8323, 0.3045], ["Si", 0.3385, 0.5454, 0.7813], ["O", 0.2078, 0.9525, 0.6259], ["Ga", 0.0892, 0.2591, 0.7552], ["O", 0.3529, 0.9629, 0.8036], ["Ga", 0.3627, 0.6804, 0.0186], ["O", 0.7319, 0.9881, 0.2865], ["O", 0.1797, 0.3046, 0.6419], ["O", 0.1434, 0.8638, 0.9036], ["Ga", 0.9731, 0.0575, 0.3644], ["O", 0.3206, 0.1668, 0.211], ["Ga", 0.559, 0.8394, 0.0334], ["N", 0.9351, 0.1941, 0.7403], ["Ga", 0.1554, 0.7201, 0.8543], ["Ga", 0.4229, 0.8151, 0.5316], ["O", 0.5735, 0.6078, 0.3282], ["O", 0.1835, 0.7014, 0.3151], ["O", 0.4091, 0.9586, 0.4958], ["O", 0.1479, 0.3394, 0.2502], ["N", 0.1378, 0.1173, 0.8226], ["O", 0.642, 0.3564, 0.3864], ["O", 0.7667, 0.7442, 0.7364], ["N", 0.9188, 0.3163, 0.2334], ["O", 0.6378, 0.8349, 0.895], ["N", 0.4199, 0.8215, 0.9572], ["O", 0.0356, 0.634, 0.9022], ["O", 0.1008, 0.8162, 0.5007], ["O", 0.454, 0.5563, 0.0263], ["Si", 0.0458, 0.2511, 0.2041], ["Ga", 0.4435, 0.1162, 0.8402], ["N", 0.3355, 0.3372, 0.0628], ["Si", 0.1099, 0.8595, 0.6312], ["Ga", 0.8392, 0.2618, 0.8509], ["Ga", 0.3121, 0.3338, 0.2265], ["O", 0.5612, 0.0279, 0.7788], ["O", 0.4073, 0.7086, 0.2259], ["O", 0.4638, 0.5783, 0.74], ["Si", 0.508, 0.0471, 0.4555], ["Si", 0.5428, 0.7128, 0.2487], ["O", 0.2622, 0.5324, 0.6687], ["O", 0.9682, 0.7118, 0.3689], ["O", 0.3608, 0.1758, 0.7195], ["O", 0.1904, 0.0077, 0.0634], ["O", 0.2244, 0.7176, 0.0712], ["O", 0.6277, 0.0019, 0.5036], ["O", 0.9076, 0.5047, 0.0188], ["O", 0.5677, 0.2242, 0.1212], ["O", 0.7821, 0.988, 0.7503], ["Ga", 0.7051, 0.4878, 0.8484], ["Ga", 0.9876, 0.0428, 0.7848], ["O", 0.7026, 0.1712, 0.6477], ["N", 0.6081, 0.4217, 0.9476], ["Ga", 0.4923, 0.8718, 0.8042], ["N", 0.6874, 0.4536, 0.1748], ["Ga", 0.6421, 0.2617, 0.9814], ["O", 0.5154, 0.0456, 0.3154], ["Ga", 0.8931, 0.4296, 0.6378], ["Ga", 0.1477, 0.496, 0.2205], ["Ga", 0.7625, 0.9612, 0.4381], ["Ga", 0.4447, 0.4012, 0.9513], ["N", 0.3289, 0.4122, 0.8384], ["N", 0.8357, 0.5173, 0.3846], ["O", 0.9682, 0.0204, 0.947], ["O", 0.1443, 0.5036, 0.0638], ["O", 0.4479, 0.3419, 0.3048], ["Ga", 0.3334, 0.636, 0.3451], ["N", 0.0711, 0.1263, 0.2723], ["Si", 0.9001, 0.6107, 0.3027], ["O", 0.0734, 0.233, 0.0682], ["Ga", 0.4722, 0.5637, 0.5818], ["Ga", 0.5884, 0.332, 0.2314], ["Si", 0.6863, 0.0849, 0.7524]]}, "structure_after_r2scan": {"lattice_angstrom": [[11.897, -0.002, 0.569], [-0.002, 11.672, -0.105], [0.569, -0.105, 11.689]], "sites_fractional": [["Ga", 0.5044, 0.3072, 0.4553], ["O", 0.6502, 0.566, 0.6516], ["O", 0.7027, 0.1762, 0.8474], ["O", 0.1533, 0.9446, 0.2869], ["Ga", 0.1409, 0.5826, 0.6203], ["N", 0.4212, 0.6521, 0.515], ["O", 0.7039, 0.6264, 0.9145], ["Ga", 0.33, 0.3233, 0.6958], ["Si", 0.7552, 0.7535, 0.8802], ["Si", 0.624, 0.9451, 0.245], ["Ga", 0.8243, 0.3933, 0.1046], ["O", 0.7909, 0.2905, 0.9904], ["O", 0.5797, 0.7049, 0.1187], ["Ga", 0.6823, 0.5124, 0.3115], ["N", 0.8283, 0.4299, 0.7771], ["Ga", 0.1881, 0.3848, 0.9853], ["O", 0.5518, 0.7965, 0.6602], ["N", 0.0, 0.7889, 0.1128], ["O", 0.3977, 0.056, 0.9949], ["O", 0.2667, 0.6451, 0.8812], ["N", 0.0015, 0.9153, 0.6977], ["Ga", 0.8477, 0.3573, 0.3741], ["O", 0.9864, 0.5646, 0.2309], ["Si", 0.0956, 0.7099, 0.4184], ["O", 0.0691, 0.3815, 0.8681], ["Ga", 0.1953, 0.0799, 0.2105], ["O", 0.0068, 0.5236, 0.6704], ["O", 0.9039, 0.052, 0.4854], ["Ga", 0.8729, 0.8287, 0.2187], ["O", 0.1486, 0.7374, 0.6813], ["Ga", 0.2997, 0.9261, 0.9733], ["Ga", 0.8617, 0.8722, 0.666], ["O", 0.4989, 0.1638, 0.5045], ["Ga", 0.0945, 0.114, 0.9792], ["Ga", 0.8697, 0.1795, 0.5829], ["O", 0.4506, 0.3929, 0.5872], ["Ga", 0.1377, 0.8234, 0.1849], ["Ga", 0.6904, 0.7185, 0.6318], ["O", 0.6014, 0.9517, 0.1137], ["O", 0.8104, 0.6975, 0.2763], ["Ga", 0.2567, 0.0539, 0.7275], ["Ga", 0.9583, 0.4955, 0.8551], ["Ga", 0.4036, 0.1925, 0.0757], ["O", 0.9322, 0.8868, 0.3483], ["O", 0.8519, 0.8029, 0.95], ["Ga", 0.0034, 0.6163, 0.0642], ["O", 0.1812, 0.6179, 0.4708], ["Ga", 0.6014, 0.5496, 0.0422], ["O", 0.2782, 0.5001, 0.2929], ["Ga", 0.9864, 0.8741, 0.9759], ["O", 0.7894, 0.8134, 0.5424], ["O", 0.4835, 0.2399, 0.9128], ["N", 0.9005, 0.318, 0.5103], ["O", 0.5768, 0.8265, 0.307], ["Si", 0.3214, 0.5425, 0.7953], ["O", 0.2203, 0.9541, 0.618], ["Ga", 0.0913, 0.2662, 0.7511], ["O", 0.3519, 0.9612, 0.807], ["Ga", 0.3554, 0.6895, 0.0054], ["O", 0.76, 0.9417, 0.26], ["O", 0.1958, 0.3042, 0.6365], ["O", 0.1342, 0.8665, 0.9006], ["Ga", 0.012, 0.0219, 0.3552], ["O", 0.3166, 0.1709, 0.2227], ["Ga", 0.5562, 0.8381, 0.027], ["N", 0.9418, 0.1968, 0.7301], ["Ga", 0.1426, 0.7256, 0.8399], ["Ga", 0.4624, 0.801, 0.5317], ["O", 0.5582, 0.5992, 0.3233], ["O", 0.1467, 0.7021, 0.2857], ["O", 0.4431, 0.9458, 0.4999], ["O", 0.1279, 0.3593, 0.2496], ["N", 0.1351, 0.1241, 0.8192], ["O", 0.6423, 0.3477, 0.3681], ["O", 0.7964, 0.7376, 0.7421], ["N", 0.8972, 0.3205, 0.2214], ["O", 0.6477, 0.8393, 0.8876], ["N", 0.4328, 0.8197, 0.9423], ["O", 0.0258, 0.6357, 0.8948], ["O", 0.0995, 0.8269, 0.492], ["O", 0.4362, 0.5624, 0.0295], ["Si", 0.0315, 0.269, 0.2027], ["Ga", 0.4402, 0.1088, 0.8421], ["N", 0.3234, 0.34, 0.0708], ["Si", 0.1191, 0.8647, 0.6238], ["Ga", 0.8331, 0.2726, 0.8343], ["Ga", 0.3011, 0.3425, 0.2375], ["O", 0.5647, 0.0258, 0.7694], ["O", 0.3893, 0.7159, 0.2742], ["O", 0.4514, 0.5764, 0.7651], ["Si", 0.5401, 0.0397, 0.458], ["Si", 0.5247, 0.7103, 0.2554], ["O", 0.2623, 0.5331, 0.6788], ["O", 0.9695, 0.6584, 0.4344], ["O", 0.3652, 0.171, 0.7244], ["O", 0.1825, 0.0209, 0.06], ["O", 0.2579, 0.7984, 0.08], ["O", 0.658, 0.9898, 0.4938], ["O", 0.9005, 0.5076, 0.018], ["O", 0.5566, 0.2299, 0.1108], ["O", 0.7854, 0.9878, 0.7456], ["Ga", 0.6817, 0.5022, 0.8045], ["Ga", 0.9897, 0.0505, 0.7867], ["O", 0.7178, 0.164, 0.6308], ["N", 0.593, 0.4282, 0.9244], ["Ga", 0.5047, 0.8714, 0.7995], ["N", 0.6728, 0.4563, 0.1568], ["Ga", 0.6299, 0.2727, 0.9656], ["O", 0.5608, 0.049, 0.3169], ["Ga", 0.8967, 0.4288, 0.6217], ["Ga", 0.1419, 0.522, 0.2287], ["Ga", 0.795, 0.9401, 0.4356], ["Ga", 0.43, 0.4052, 0.951], ["N", 0.3123, 0.4079, 0.8488], ["N", 0.8044, 0.5118, 0.3959], ["O", 0.9618, 0.0291, 0.953], ["O", 0.1446, 0.5282, 0.068], ["O", 0.4374, 0.3417, 0.3171], ["Ga", 0.3411, 0.6104, 0.3854], ["N", 0.0528, 0.1419, 0.2619], ["Si", 0.8921, 0.6095, 0.3354], ["O", 0.0814, 0.2554, 0.0609], ["Ga", 0.4892, 0.5502, 0.6115], ["Ga", 0.5759, 0.3341, 0.2243], ["Si", 0.6907, 0.0848, 0.7406]]}, "run_times": ["r²SCAN and HSE06 on the channel's crystal in our DFT code (8 atoms): 46 s on 16 vCPUs (Intel Xeon).", "melt, quench and vibrations of the glass with PET-MAD, 6 runs (125 atoms): 1,916 to 2,799 s each on 4 vCPUs (AMD EPYC).", "r²SCAN relaxation of the glass in our DFT code, 6 runs (125 atoms): 270 to 774 s each on 16 vCPUs (AMD EPYC, Intel Xeon).", "levels of the glass in our DFT code, once with HSE06 and twice with dielectric-dependent PBE0, 6 runs (125 atoms): 382 to 780 s each on 16 vCPUs (AMD EPYC).", "melt and quench of the insulator on the channel with PET-MAD, 10 runs (258 atoms): 721 to 1,705 s each on 16 vCPUs (AMD EPYC, Intel Xeon).", "r²SCAN relaxation of the stack in our DFT code, 10 runs (258 atoms): 354 to 701 s each on 16 vCPUs (AMD EPYC, Intel Xeon)."]}